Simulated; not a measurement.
{"material": "K(110) on SrO(110) (rock salt structure)", "family": "metal films on oxides and halides", "design": {"metal": "K(110)", "substrate": "SrO(110)"}, "interface": "K(110) on SrO(110) (rock salt structure)", "metal_structure": "bcc", "model": "A clean film on a clean face, at 0 K. It is strained to a common cell with at least six of its atoms to a layer, and never to a smaller one or a multiple of that, even where the two lattices match, so it usually meets the face at many different sites. The work of adhesion is the work to part them, or twice the metal's surface energy if that is less. The contact angle follows from it by the Young–Dupré equation.", "method": "r²SCAN+rVV10 with PAW at 450 eV, in the DFT code. The learned potential PET-MAD searched for the face's reconstruction and the film's placing, and DFT relaxed the lowest that it found, with the ceramic's lower half held and the film's outer layers rigid. There is no dipole correction. Each material's crystal and surface energy, and an insulator's band edges, were calculated once beforehand, and aren't among this design's timed runs.", "check_against_measurements": {"summary": "The work of adhesion was compared with published wetting, mostly read at second hand (Harding 1970, Ogino 1973, Li 1992, Gladkikh 2015, and others). Nearly all is of liquid drops, whose works were divided by 0.78, the median ratio of the liquids' measured tensions to the calculated surface energies. On 46 pairs, changes were 0.73 J/m² off, against 0.84 for predicting none, but changes of substrate alone were no better than predicting none, and Fe, Co and Ni on silica came out about 1 J/m² too low. So the least change is supported only for a change of metal. A single contact angle, fitted to all pairs, does better, at 0.60. Pairs that reacted in the laboratory were left out, though some are allowed here, such as Ti on MgO. The angle was not scored, and the height and the barrier are unchecked. Three pairs that were found later, on Y₂O₃ and BaTiO₃, were missed by 0.4 to 0.6 J/m², and leave those figures nearly as they are. Only 16 of the listed crystals were compared, so the rest are unchecked, as are films of Sb, Bi and compounds.", "properties": {"work of adhesion": {"bar": "missed, with an error in a change of 0.73 J/m² where at most 0.45 was allowed, and 73% of signs right where 80% were needed", "least_change_taken_as_resolved": "0.8 J/m²"}}, "failed": {"a work of adhesion's change between two substrates": "an error in a change of 0.68 J/m², against a bar of 0.45 and 0.60 for predicting no change"}}, "known_limit": "The work to part is the strained film's, while the metal's surface energy is the unstrained one. The contact angle, the cap on the work of adhesion and any interface energy therefore mix the two, and may be biased where the strain changes the film's area by over 5%, as it does in this cell. The size of that bias wasn't calculated.", "warnings": ["A barrier below about 1 eV may be no barrier at all, since r²SCAN's Fermi level stops near its own conduction edge, which lies up to 0.8 eV below HSE06's."], "caution": "Some of these results are doubtful; see the notes after them.", "work_of_adhesion_J_per_m2": 0.26, "work_to_part_J_per_m2": 0.75, "work_to_part_before_sides_relax_J_per_m2": 0.96, "work_to_part_by_PET_MAD_J_per_m2": 0.63, "given_back_as_sides_relax_J_per_m2": {"film": 0.17, "ceramic": 0.04}, "contact_angle_degrees": 0, "metal_surface_energy_J_per_m2": 0.13, "ceramic_surface_energy_mean_of_both_faces_J_per_m2": 1.51, "first_layer_above_highest_ceramic_atom_angstrom": 2.15, "first_layer_to_nearest_ceramic_atom": {"K–O": {"least_angstrom": 2.79, "mean_angstrom": 2.81, "film_atoms": 6, "film_atoms_near_the_least": 6, "near_means_within_angstrom": 0.35}, "K–Sr": {"least_angstrom": 3.78, "mean_angstrom": 3.79, "film_atoms": 6, "film_atoms_near_the_least": 6, "near_means_within_angstrom": 0.35}}, "in_the_top_angstrom_of_a_cell_of_the_bare_face": "1 Sr and 1 O", "area_angstrom2": 112.1, "film_principal_strains": [-0.0304, -0.0304], "angle_as_laid_between_film_shortest_in_plane_bond_and_face_shortest_repeat_degrees": 35.3, "k_mesh": [3, 2, 1], "electron_barrier_with_HSE06_edges_eV": 0.85, "ceramic_HSE06_gap_on_its_mesh_eV": 4.79, "barrier_range_over_the_middle_atoms_eV": 0.77, "barrier_definition": "The bulk's HSE06 conduction edge, lined up on the electrostatic potential at the slab's middle atoms, less the slab's r²SCAN+rVV10 Fermi level. The range is the span of those atoms' line-ups. That span is between single sites of a thin, relaxed slab, and isn't the mean's error. In 173 test designs the innermost atoms alone moved the mean by at most about 0.25 eV.", "bulk_HSE06_and_r2SCAN_edges_seconds_on_16_CPUs": 6, "structure_relaxed_by_PET_MAD": {"cell_angstrom": [[7.269, 5.14, 0.0], [-7.269, 10.281, 0.0], [0.0, 0.0, 31.826]], "elements": ["O", "O", "O", "O", "O", "O", "Sr", "Sr", "Sr", "Sr", "Sr", "Sr", "O", "O", "O", "O", "O", "O", "Sr", "Sr", "Sr", "Sr", "Sr", "Sr", "O", "O", "O", "O", "O", "O", "Sr", "Sr", "Sr", "Sr", "Sr", "Sr", "O", "O", "O", "O", "O", "O", "Sr", "Sr", "Sr", "Sr", "Sr", "Sr", "O", "O", "O", "O", "O", "O", "Sr", "Sr", "Sr", "Sr", "Sr", "Sr", "K", "K", "K", "K", "K", "K", "K", "K", "K", "K", "K", "K", "K", "K", "K", "K", "K", "K", "K", "K", "K", "K", "K", "K"], "positions_angstrom": [[-3.635, 7.71, 5.587], [3.634, 2.57, 5.587], [-0.0, 2.57, 5.587], [-0.0, 7.71, 5.587], [-0.0, 12.85, 5.587], [3.634, 7.71, 5.587], [3.634, 10.28, 5.5], [-3.636, 10.28, 5.5], [7.268, 5.14, 5.5], [-0.001, 5.14, 5.5], [-0.001, 10.28, 5.5], [3.634, 5.14, 5.5], [-1.818, 5.14, 7.137], [-1.818, 10.28, 7.137], [-5.453, 10.28, 7.137], [1.816, 5.14, 7.137], [1.816, 10.28, 7.137], [5.451, 5.14, 7.137], [-1.818, 7.71, 7.178], [-1.818, 12.85, 7.178], [1.817, 2.57, 7.178], [1.817, 7.71, 7.178], [1.817, 12.85, 7.178], [5.451, 7.71, 7.178], [-3.635, 7.71, 9.046], [3.635, 2.57, 9.046], [-0.0, 2.57, 9.046], [0.0, 7.71, 9.046], [-0.0, 12.851, 9.046], [3.635, 7.71, 9.046], [-3.635, 5.14, 9.046], [-3.635, 10.281, 9.046], [0.0, 0.0, 9.046], [-0.0, 5.14, 9.046], [-0.0, 10.281, 9.046], [3.635, 5.14, 9.046], [-1.821, 5.14, 10.96], [-1.819, 10.284, 10.961], [-5.453, 10.282, 10.962], [1.818, 5.14, 10.963], [1.817, 10.281, 10.961], [5.448, 5.141, 10.964], [-1.817, 7.714, 10.88], [-1.817, 12.856, 10.887], [1.817, 2.573, 10.884], [1.818, 7.711, 10.886], [-5.449, 7.714, 10.883], [-1.82, 2.57, 10.884], [-3.632, 7.709, 12.64], [3.631, 2.568, 12.646], [-0.005, 2.57, 12.638], [-0.005, 7.711, 12.638], [0.002, 12.852, 12.639], [3.629, 7.709, 12.646], [-3.636, 5.14, 12.606], [-3.633, 10.293, 12.606], [-0.002, 0.003, 12.603], [0.001, 5.139, 12.6], [0.001, 10.292, 12.602], [3.635, 5.136, 12.614], [1.797, 2.584, 14.792], [5.438, 7.706, 14.779], [1.791, 7.741, 14.793], [-1.814, 7.691, 14.737], [-1.795, 12.817, 14.836], [-5.437, 7.749, 14.766], [3.675, 3.005, 18.941], [0.149, 0.223, 18.51], [2.952, 7.269, 18.959], [-0.786, 4.914, 18.483], [1.305, 11.184, 18.697], [-2.517, 9.077, 18.756], [1.363, 3.719, 22.577], [4.998, 6.289, 22.577], [0.152, 8.002, 22.577], [-3.483, 5.432, 22.577], [-1.06, 12.286, 22.577], [-4.695, 9.716, 22.577], [3.786, 2.862, 26.326], [0.152, 0.292, 26.326], [2.575, 7.146, 26.326], [-1.06, 4.575, 26.326], [1.363, 11.429, 26.326], [-2.272, 8.859, 26.326]]}, "structure_relaxed_by_DFT": {"cell_angstrom": [[7.269, 5.14, 0.0], [-7.269, 10.281, 0.0], [0.0, 0.0, 31.826]], "elements": ["O", "O", "O", "O", "O", "O", "Sr", "Sr", "Sr", "Sr", "Sr", "Sr", "O", "O", "O", "O", "O", "O", "Sr", "Sr", "Sr", "Sr", "Sr", "Sr", "O", "O", "O", "O", "O", "O", "Sr", "Sr", "Sr", "Sr", "Sr", "Sr", "O", "O", "O", "O", "O", "O", "Sr", "Sr", "Sr", "Sr", "Sr", "Sr", "O", "O", "O", "O", "O", "O", "Sr", "Sr", "Sr", "Sr", "Sr", "Sr", "K", "K", "K", "K", "K", "K", "K", "K", "K", "K", "K", "K", "K", "K", "K", "K", "K", "K", "K", "K", "K", "K", "K", "K"], "positions_angstrom": [[-3.635, 7.71, 5.587], [3.634, 2.57, 5.587], [-0.0, 2.57, 5.587], [-0.0, 7.71, 5.587], [-0.0, 12.85, 5.587], [3.634, 7.71, 5.587], [3.634, 10.28, 5.5], [-3.636, 10.28, 5.5], [7.268, 5.14, 5.5], [-0.001, 5.14, 5.5], [-0.001, 10.28, 5.5], [3.634, 5.14, 5.5], [-1.818, 5.14, 7.137], [-1.818, 10.28, 7.137], [-5.453, 10.28, 7.137], [1.816, 5.14, 7.137], [1.816, 10.28, 7.137], [5.451, 5.14, 7.137], [-1.818, 7.71, 7.178], [-1.818, 12.85, 7.178], [1.817, 2.57, 7.178], [1.817, 7.71, 7.178], [1.817, 12.85, 7.178], [5.451, 7.71, 7.178], [-3.635, 7.71, 9.046], [3.635, 2.57, 9.046], [0.0, 2.57, 9.046], [0.0, 7.71, 9.046], [0.0, 12.851, 9.046], [3.635, 7.71, 9.046], [-3.635, 5.14, 9.046], [-3.635, 10.281, 9.046], [0.0, 0.0, 9.046], [0.0, 5.14, 9.046], [0.0, 10.281, 9.046], [3.635, 5.14, 9.046], [-1.818, 5.14, 10.911], [-1.816, 10.282, 10.911], [-5.45, 10.281, 10.91], [1.818, 5.139, 10.911], [1.82, 10.28, 10.911], [5.452, 5.14, 10.911], [-1.818, 7.711, 10.881], [-1.816, 12.853, 10.884], [1.817, 2.57, 10.881], [1.816, 7.708, 10.884], [-5.45, 7.711, 10.881], [-1.82, 2.569, 10.882], [-3.633, 7.712, 12.597], [3.635, 2.571, 12.598], [-0.002, 2.57, 12.593], [-0.002, 7.712, 12.596], [0.004, 12.851, 12.595], [3.632, 7.708, 12.599], [-3.634, 5.135, 12.6], [-3.632, 10.29, 12.598], [0.001, 0.002, 12.598], [-0.001, 5.133, 12.597], [0.003, 10.285, 12.596], [3.635, 5.135, 12.601], [1.812, 2.59, 14.76], [5.432, 7.683, 14.751], [1.789, 7.717, 14.754], [-1.81, 7.696, 14.718], [-1.797, 12.832, 14.777], [-5.434, 7.742, 14.726], [3.718, 3.024, 18.863], [0.167, 0.223, 18.403], [2.922, 7.206, 18.863], [-0.846, 4.929, 18.405], [1.314, 11.158, 18.578], [-2.509, 9.126, 18.658], [1.365, 3.72, 22.565], [4.999, 6.29, 22.565], [0.153, 8.003, 22.565], [-3.482, 5.433, 22.565], [-1.058, 12.287, 22.565], [-4.693, 9.717, 22.565], [3.788, 2.863, 26.314], [0.153, 0.293, 26.314], [2.576, 7.147, 26.314], [-1.058, 4.577, 26.314], [1.365, 11.43, 26.314], [-2.27, 8.86, 26.314]]}, "work_of_adhesion_is_capped": "The calculated work to part is larger than the metal's own work of cohesion, so the work of adhesion is the latter. The work to part is the interface's, and a margin of under about 0.1 J/m² doesn't settle which would break first.", "notes_on_the_results": {"warnings": ["The first layer's atoms have moved sideways against one another by 1.7 Å in rms, so that layer has turned or rearranged under the rest of the film, and the results are for that structure. In PET-MAD this placing takes 0.63 J/m² to part, against a median of 0.63 for all 16.", "Relaxed from where they part, the two sides would give 0.92 J/m². The work to part is less, since a side lies lower when it's relaxed as it was first made."]}, "run_times": ["search of a film's placings with PET-MAD (84 atoms): 108 s on 16 vCPUs (AMD EPYC).", "r²SCAN+rVV10 relaxation of a slab, 5 runs (24 to 84 atoms): 14 to 92 s each on 16 vCPUs (AMD EPYC).", "r²SCAN+rVV10 levels of a slab (84 atoms): 51 s on 16 vCPUs (AMD EPYC)."]}